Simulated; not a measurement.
{"formula": "Fe2Pd8Te", "space_group": "C2/m", "property": "electric field gradients and quadrupole couplings", "method": {"name": "r²SCAN", "program": "our DFT code", "known_error": "In our tests on 74 crystals, none a known magnet or with a U, 83 quadrupole couplings lay typically 10% from the measured ones, but small ones can be far off, and in four salts with nearly degenerate d orbitals Fe's Mössbauer splittings were mostly 1.6 to 3 times too large."}, "notes": ["The gradients are for atoms at rest. Vzz is the tensor's principal value of largest size. A coupling is the size of eQVzz/h, for the isotope's tabulated quadrupole moment Q (Stone, IAEA, INDC(NDS)-0833, 2021). A site's number counts its element's sites in the structure's order.", "Spin–orbit coupling is left out, which can move the gradients at and beside Te. In our tests it moved some heavy elements' by next to nothing, and Bi's in Bi₂Se₃ by over half.", "The gradients are those of the magnetic state, whose order, uneven filling of the orbitals or slight distortion can give a site a gradient or an asymmetry that the structure's symmetry forbids. Where it makes a site's atoms differ, the largest is given. An NQR line leaves out the hyperfine field of that order, which would split it.", "The remaining notes are on the crystal's structure and ground state.", "r²SCAN can give a metal moments that are too large, or that the real one lacks, and can choose the wrong order."], "caution": "Some of these results are doubtful; see the notes after them.", "structure": {"cell": {"a": 13.947, "b": 4.048, "c": 6.178, "beta": 105.6}, "sites": [["Fe", "4i", 0.2798, 0, 0.3462], ["Pd", "4i", 0.1007, 0, 0.4685], ["Pd", "4i", 0.1802, 0, 0.9247], ["Pd", "4i", 0.3416, 0, 0.7724], ["Pd", "4i", 0.4558, 0, 0.2669], ["Te", "2a", 0, 0, 0]], "relaxed_in": "r²SCAN", "starting_structure": "a calculated one from the Alexandria database"}, "values": {"sites": {"Fe": {"Vzz_1e21_V_per_m2": -1.6, "asymmetry": 0.32}, "Pd1": {"Vzz_1e21_V_per_m2": 2.41, "asymmetry": 0.77, "Vzz_axis": "at 50° to its shortest bond (to Fe)", "isotope": "105Pd", "quadrupole_coupling_size_MHz": 38.5, "highest_NQR_line_MHz": 10.6}, "Pd2": {"Vzz_1e21_V_per_m2": -2.72, "asymmetry": 0.62, "Vzz_axis": "along b", "isotope": "105Pd", "quadrupole_coupling_size_MHz": 43.3, "highest_NQR_line_MHz": 12.2}, "Pd3": {"Vzz_1e21_V_per_m2": -5.76, "asymmetry": 0.59, "Vzz_axis": "at 56° to its shortest bond (to Fe)", "isotope": "105Pd", "quadrupole_coupling_size_MHz": 92.0, "highest_NQR_line_MHz": 26.1}, "Pd4": {"Vzz_1e21_V_per_m2": -5.31, "asymmetry": 0.61, "Vzz_axis": "at 64° to its shortest bond (to Fe)", "isotope": "105Pd", "quadrupole_coupling_size_MHz": 84.7, "highest_NQR_line_MHz": 23.9}, "Te": {"Vzz_1e21_V_per_m2": 7.18, "asymmetry": 0.42}}}, "ground_state": {"method": "r²SCAN", "program": "our DFT code", "energy_above_hull_meV_per_atom": 39, "magnetic_order": "ferromagnetic", "kind_of_order_is_decided_in_this_method": false}, "notes_on_the_results": {"notes": ["By Löwdin's projections, Pd2's d orbitals hold 9.38 electrons, and dxy + dx²−y² − (dxz + dyz)/2 − dz² is −0.04, with z along the axis of Vzz; Pd3's d orbitals hold 9.39 electrons, and dxy + dx²−y² − (dxz + dyz)/2 − dz² is −0.02, with z along the axis of Vzz; Pd4's d orbitals hold 9.40 electrons, and dxy + dx²−y² − (dxz + dyz)/2 − dz² is −0.09, with z along the axis of Vzz. These counts move charge from anions to cations, so they compare only between sites with like neighbours, and to about 0.03 electron. A positive imbalance makes Vzz more positive, but uneven p orbitals, which aren't counted, often outweigh it.", "The gradient at Pd1, Pd2, Pd3 and Pd4 is what is left of large parts that cancel. In our repeats of gradients over 0.3 × 10²¹ V/m² that passed our other checks, our DFT code's and VASP's sizes differed by over a quarter at 3 of 36 sites of Pd and 12 of 55 of Pt.", "At Fe and Te, a coarser mesh of k-points may change the gradient by up to a quarter, or by 0.04 × 10²¹ V/m² where it is small.", "The remaining notes are on the crystal's structure and ground state.", "The magnetic order is undecided, since the lowest states are too close to rank with confidence."]}, "run_times": {"this_property": ["Our DFT code, r²SCAN single point with electric field gradients, 2 runs (11 atoms, spin-polarised): 78 s (576 k-points) and 2.0 min (1,280 k-points) on 16 vCPUs (AMD EPYC).", "Our DFT code, r²SCAN single point (11 atoms, 576 k-points, spin-polarised): 76 s on 16 vCPUs (AMD EPYC).", "Together these used 74 vCPU-minutes."]}}